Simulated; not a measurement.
{"formula": "ZnAl2O4", "space_group": "Fd-3m", "property": "relaxed structure and ground state", "method": {"name": "BEEF-vdW", "program": "VASP 6.6.1", "in_general": "The crystal is relaxed with density functional theory in VASP, a plane-wave PAW code, using BEEF-vdW, a nonlocal van der Waals functional that was trained on molecules, solids and surfaces, with spin. DFT starts from a learned potential's guess (PET-MAD or PET-OMat) where that lies near the starting structure, and from the starting structure too where the guess goes far. A few collinear magnetic orders are tried wherever a moment survives, and the relaxation keeps the starting symmetry unless such an order lowers it. All this is at 0 K, for perfectly ordered crystals, without zero-point energy, spin–orbit coupling or a Hubbard U. VASP gives the energies, forces and stresses, and our own optimiser moves the atoms and the cell, with the stress corrected for the finite cutoff."}, "values": {"volume_Å3_per_atom": 9.8, "density_g_per_cm3": 4.44, "formation_energy_eV_per_atom": -2.635, "band_gap_eV": 3.99, "least_direct_gap_eV": 3.99, "magnetic_order": "none"}, "structure": {"origin_choice": 2, "cell": {"a": 8.187}, "sites": [["Zn", "8a", 0.125, 0.125, 0.125], ["Al", "16d", 0.5, 0.5, 0.5], ["O", "32e", 0.2646, 0.2646, 0.2646]], "relaxed_in": "BEEF-vdW", "starting_structure": "a measured one from the Crystallography Open Database", "before_relaxation": {"space_group": "Fd-3m", "origin_choice": 2, "cell": {"a": 8.085}, "sites": [["Zn", "8a", 0.125, 0.125, 0.125], ["Al", "16d", 0.5, 0.5, 0.5], ["O", "32e", 0.2644, 0.2644, 0.2644]]}}, "measured": ["Measured at an unlisted temperature: a = 8.085 Å (Popovic et al., American Mineralogist, 2009; COD 9013642). The relaxed volume is 3.8% larger. In the measured cell, the relaxed fractional coordinates put every atom within 0.01 Å of its measured place."], "notes_on_the_results": {"notes": ["Relaxed ZnAl₂O₄: space group Fd-3m, 14 atoms in the primitive cell, 9.80 Å³ per atom, 4.44 g/cm³", "Neighbours: Zn has 4 O at 1.98 Å [ZnO₄ tetrahedron]. Al has 6 O at 1.93 Å [AlO₆ octahedron, angles 83 to 97°]. O has 3 Al at 1.93 Å and 1 Zn at 1.98 Å. The shortest Al–Al distance is 2.89 Å, Zn–Al 3.39 Å and Zn–Zn 3.54 Å.", "Formation energy: −2.635 eV per atom, from hcp Zn (space group P6_3/mmc), fcc Al (space group Fm-3m) and O₂ molecules.", "Magnetism: no moments survive from a start with parallel spins.", "Band gap (BEEF-vdW): 3.99 eV, direct, at Γ."]}, "run_times": {"this_calculation": ["VASP, BEEF-vdW single point, 2 runs (14 atoms): 29 s (4×4×4 k-mesh, spin-polarised, light settings) and 44 s (5×5×5 k-mesh) on 16 vCPUs.", "The learned potential PET-OMat, finite-difference Hessian to precondition DFT's relaxation (14 atoms): 8 s on 4 vCPUs (Intel Xeon).", "VASP, BEEF-vdW relaxation (14 atoms, 4×4×4 k-mesh, 3 steps): 94 s on 16 vCPUs (AMD EPYC).", "VASP, BEEF-vdW single point with band energies (14 atoms, 4×4×4 k-mesh, bands at 52 k-points): 47 s on 16 vCPUs (Intel Xeon).", "Together these used 58 vCPU-minutes."]}}